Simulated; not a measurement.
{"material": "amorphous Zr₅₀Ta₂₈Nb₂₂ oxide", "nominal_atomic_percent": {"Nb": 6.77, "O": 69.23, "Ta": 8.62, "Zr": 15.38}, "how_its_cells_were_made": "The learned potential PET-MAD-S 1.6 cooled 6 melts of about 104 atoms (starting temperature 3700 to 4500 K) at 82 to 99 K/ps, with its pressure corrected to DFT's, to 45% of their starting temperature, and then to 300 K in a few ps. VASP, in r²SCAN+rVV10 without spin, then relaxed each glass's atoms and volume at 0 K. Springs kept the hot anions from pairing. So fast a quench leaves more disorder than a real glass has, and the composition may really crystallise or unmix.", "cell": "Number 4 of 6. One cell's values scatter about the glass's.", "atoms_in_the_cell": {"Nb": 7, "O": 72, "Ta": 9, "Zr": 16}, "structure": {"method": "A learned potential's quench, last relaxed in r²SCAN+rVV10 by our DFT code.", "cubic_cell_side_angstrom": 11.166, "positions_angstrom": {"Nb": [[6.8, 1.89, 10.56], [6.36, 0.49, 2.27], [8.77, 3.27, 2.82], [11.16, 6.38, 9.22], [5.77, 9.23, 0.26], [10.48, 2.86, 10.74], [1.82, 10.88, 4.85]], "O": [[4.61, 1.33, 9.77], [1.39, 8.01, 1.76], [7.41, 8.56, 0.69], [3.18, 8.19, 9.13], [2.33, 10.9, 0.24], [0.79, 2.1, 0.28], [4.52, 7.69, 6.64], [3.24, 0.8, 5.32], [4.85, 6.2, 4.64], [11.0, 4.85, 10.72], [4.87, 10.42, 1.58], [2.99, 9.71, 3.6], [10.27, 2.75, 4.04], [6.72, 7.06, 2.85], [4.03, 8.23, 0.79], [11.04, 2.94, 8.94], [1.07, 4.17, 2.24], [5.34, 1.23, 3.63], [9.92, 5.49, 6.18], [5.39, 10.01, 9.79], [4.57, 5.96, 8.62], [0.19, 7.33, 4.19], [0.64, 4.46, 5.04], [5.13, 5.14, 11.05], [9.51, 5.82, 8.72], [0.21, 2.49, 6.58], [1.94, 1.5, 8.63], [3.32, 2.47, 1.19], [0.36, 9.97, 3.63], [6.96, 7.4, 8.39], [7.01, 5.1, 7.7], [5.55, 7.51, 10.31], [9.31, 8.35, 7.26], [0.52, 10.13, 8.98], [2.65, 3.73, 9.78], [0.98, 5.13, 7.89], [10.3, 0.7, 10.03], [3.05, 5.62, 1.25], [8.53, 2.48, 10.72], [1.62, 6.51, 10.45], [5.4, 3.93, 3.23], [2.22, 8.94, 5.82], [7.86, 4.91, 2.32], [7.76, 5.95, 10.83], [5.69, 4.0, 5.86], [10.61, 7.99, 10.03], [8.96, 8.3, 3.06], [2.63, 6.25, 5.66], [6.36, 10.04, 7.54], [5.3, 1.65, 6.83], [10.38, 9.63, 1.01], [7.52, 6.93, 5.3], [7.99, 9.67, 5.54], [9.4, 0.2, 7.24], [8.26, 4.03, 4.65], [8.73, 2.93, 7.03], [7.22, 10.27, 2.99], [6.97, 1.21, 8.68], [10.29, 6.7, 1.63], [5.93, 2.58, 0.88], [5.48, 8.92, 4.43], [8.6, 9.81, 9.45], [0.99, 10.93, 6.57], [6.39, 3.61, 9.44], [6.86, 0.16, 0.31], [3.25, 3.73, 6.92], [2.98, 3.39, 4.11], [3.76, 10.33, 7.76], [7.89, 1.7, 2.54], [0.7, 7.54, 7.66], [9.94, 3.43, 1.46], [1.26, 1.24, 3.74]], "Ta": [[10.87, 8.52, 2.73], [1.18, 3.14, 3.74], [8.32, 9.92, 7.48], [5.14, 0.34, 8.23], [1.85, 3.44, 8.18], [7.31, 8.62, 4.17], [10.0, 3.61, 5.8], [6.43, 5.67, 9.58], [10.25, 9.91, 10.34]], "Zr": [[2.8, 9.59, 1.6], [3.64, 6.58, 10.63], [0.93, 5.85, 1.1], [8.25, 6.82, 1.46], [1.93, 9.22, 7.83], [4.43, 4.01, 1.48], [11.13, 0.92, 8.06], [0.69, 6.43, 5.87], [6.82, 3.05, 7.5], [4.49, 2.43, 4.97], [2.67, 1.59, 10.72], [4.3, 5.51, 6.56], [8.39, 6.58, 7.14], [6.61, 5.34, 4.06], [5.13, 8.39, 8.39], [3.77, 8.02, 4.8]]}}, "density": {"method": "The volume that VASP's r²SCAN+rVV10 gave after the learned potential's quench.", "known_error": "It was 4% from the measured density (root mean square) in 45 oxide glasses and dense films.", "g_per_cm3": 5.83}, "thermal_conductivity": {"method": "Calculated by the harmonic theory of Allen and Feldman, in r²SCAN+rVV10 without spin, by our plane-wave PAW DFT code. That relaxed the cell's atoms again at its volume, to 0.003 eV/Å, and found its force constants by perturbation theory, at 500 eV and Γ. They were interpolated to 4×4×4 wavevectors, with the long-ranged forces of the Born charges. A mode's diffusivity sums its couplings to the others by the heat flux, and we gave that sum's delta function a Gaussian's standard deviation of 1.1 meV, which is four spacings of the lower half of the modes. The modes have Bose–Einstein statistics, and the structure is frozen at every temperature. Anharmonicity, the long free paths of sound waves, any electrons' heat and a film's interfaces are left out.", "known_error": "It usually reads low, and it failed its check on films. For about 55 bulk oxide glasses at room temperature, it gave a median 0.8 of the measured value, and 0.65 to 1.1 for eight in ten. About a quarter of those were measured as diffusivities, which we multiplied by our own heat capacities. For 19 oxide and nitride films the median was 0.8 too, but that range was 0.5 to 1.6, and it predicted the changes between one laboratory's films no better than assuming none. In–Zn and In–Ga–Zn oxides read 0.45 to 0.75, and no oxide of Hf or Zr could be checked. Other temperatures are nearly unchecked, and the cold values can be much lower still, as Si₃N₄'s was at 100 K.", "at_300_k_w_per_m_k": 0.904, "along_x_y_and_z_at_300_k_w_per_m_k": [0.926, 0.91, 0.875], "by_temperature_w_per_m_k": {"100 K": 0.447, "150 K": 0.622, "200 K": 0.747, "250 K": 0.838, "300 K": 0.904, "400 K": 0.988, "500 K": 1.04, "600 K": 1.07}}, "dielectric_response": {"method": "Perturbation theory in r²SCAN+rVV10 by our DFT code, on a shifted 2×2×2 mesh, with the ions' part from the harmonic modes at Γ. One soft mode can dominate that part in a cell.", "known_error": "These weren't themselves checked against measurements. In 356 oxide cells both constants were a median 2% above those of a method in VASP, whose static constant erred by about 25% against measured oxides. That one was 1.6 to 1.8 times too high for five of nine films with much La or Zr, and only 0.4 to 0.6 of the four highest measured constants, those of Nb₂O₅, SrTa₂O₆, LaLuO₃ and a bismuth borate.", "electronic_dielectric_constant": 4.56, "static_dielectric_constant": 22.8, "mean_born_charges_e": {"Nb": 6.22, "O": -2.57, "Ta": 6.18, "Zr": 5.36}}, "run_times": ["r²SCAN+rVV10 relaxation, perturbation theory with a field and Allen–Feldman sums in our DFT code (104 atoms): 597 s on 16 vCPUs (AMD EPYC)."]}